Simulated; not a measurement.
{"material": "amorphous Si₉₂B₈ oxynitride with 91% N", "family": "silicate glasses and oxynitrides", "design": {"base": "Si", "second": "B", "second_percent": 8, "third": null, "third_percent": 0, "fourth": null, "fourth_percent": 0, "nitrogen": 91}, "nominal_atomic_percent": {"B": 3.41, "N": 52.23, "O": 5.17, "Si": 39.2}, "method": "The learned potential PET-MAD-S 1.6 cooled 6 melts of about 102 atoms (starting temperature 4100 to 4300 K) at 110 to 120 K/ps, with its pressure corrected to DFT's, to 45% of their starting temperature, and then to 300 K in a few ps. r²SCAN+rVV10 then relaxed each glass's atoms and volume at 0 K. Springs kept the hot anions from pairing. So fast a quench leaves more disorder than a real glass has, and the composition may really crystallise or unmix. VASP then calculated the cells in r²SCAN+rVV10 at one k-point, without spin. A cell counts as relaxed if no force is over 0.15 eV/Å. A learned potential proposes how the ions follow a strain or a field, and directions in which it slides are pinned. That can leave one cell's modulus a fifth too high. The moduli are Voigt's averages, an upper bound. Neighbours are counted within 1.32 times the cation's usual distance to its three nearest anions, and their means are over the cations. The mean bond length averages each kind of bond's median. The formation energy is from the elements' crystals and molecules, whose runs had their own cutoff and k-meshes, with no correction. The electrons' responses are plain r²SCAN's. The spectrum is VASP's, of independent electrons on a 2×2×2 mesh, with the empty bands raised by HSE06's shift. Tauc's line is fitted where α is 30,000 to 200,000 per cm, and no gap is given where it ends well below the cells' lowest transitions. The index is at 633 nm, from ε∞ in a finite field, with that spectrum's dispersion.", "check_against_measurements": {"summary": "Against measurements on dense films and bulk glasses of oxides and oxynitrides, this method's mean error, and its root-mean-square error in a change, were: density 1% low and 5% (45 cases); Young's modulus 18% low and 21% (29 cases); index 1% high and 3% (34 cases); dielectric constant κ 3% low and 37% (76 cases); Tauc gap 13% low and 23% (31 cases, and 1 with no value). Over amorphous materials of all sorts, they were 1% high and 2% for 50 bond lengths, and 1% high and 13% for 53 coordination numbers. No formation energy or thermal conductivity was compared.", "properties": {"density": {"bar": "met", "least_change_taken_as_resolved": "12%"}, "Young's modulus": {"bar": "missed, with an error in a change of 21% (23% among films), against a bar of 11% and 64% for predicting no change", "least_change_taken_as_resolved": "26%"}, "refractive index": {"bar": "missed, with an error in a change of 4.1% among films, against a bar of 3.5% and 19% for predicting no change", "least_change_taken_as_resolved": "7%"}, "dielectric constant κ": {"bar": "missed, with an error in a change of 37% (45% among films), against a bar of 15% and 90% for predicting no change", "least_change_taken_as_resolved": "57%"}, "Tauc gap": {"bar": "missed, with an error in a change of 23%, against a bar of 9% and 39% for predicting no change", "least_change_taken_as_resolved": "26%"}, "mean bond length": {"bar": "missed, with an error in a change of 2.7% among films, against a bar of 2% and 22% for predicting no change", "least_change_taken_as_resolved": "4%"}, "mean coordination number": {"bar": "missed, with an error in a change of 13% (15% among films), against a bar of 10% and 69% for predicting no change", "least_change_taken_as_resolved": "17%"}}}, "density_g_per_cm3": {"mean": 2.94, "standard_error": 0.023, "cells": 6}, "youngs_modulus_gpa": {"mean": 231.495, "standard_error": 3.656, "cells": 6}, "refractive_index": {"mean": 1.988, "standard_error": 0.017, "cells": 3}, "static_dielectric_constant": {"mean": 7.909, "standard_error": 0.422, "cells": 3}, "tauc_gap_ev": {"mean": 4.229, "standard_error": 0.188, "cells": 3}, "mean_coordination": {"mean": 3.942, "standard_error": 0.022, "cells": 6}, "mean_bond_length_angstrom": {"mean": 1.719, "standard_error": 0.002, "cells": 6}, "formation_energy_ev_per_atom": {"mean": -1.167, "standard_error": 0.012, "cells": 6}, "reuss_lower_bound_on_youngs_modulus_gpa": 222.762, "neighbours": {"B": {"N": {"number": 2.905, "median_distance_angstrom": 1.465}, "O": {"number": 0.048, "median_distance_angstrom": 1.357}}, "N": {"B": {"number": 0.191, "median_distance_angstrom": 1.465}, "Si": {"number": 2.828, "median_distance_angstrom": 1.743}}, "O": {"B": {"number": 0.032, "median_distance_angstrom": 1.357}, "Si": {"number": 1.968, "median_distance_angstrom": 1.628}}, "Si": {"N": {"number": 3.774, "median_distance_angstrom": 1.743}, "O": {"number": 0.255, "median_distance_angstrom": 1.628}}}, "spectrum": {"note": "Near and below the gap it includes the defect states that so fast a quench leaves.", "photon_energy_ev": [3.2, 3.7, 4.2, 4.7, 5.2, 5.7, 6.2, 6.7, 7.2], "epsilon_2": [0.047, 0.071, 0.067, 0.169, 0.338, 0.676, 1.097, 1.637, 2.13]}, "notes_on_the_results": {"remarks": ["Cell 4 gave no response to a field. Its gap in r²SCAN is under 0.25 eV, which is too narrow for a finite field.", "HSE06's highest filled and lowest empty levels at Γ, which may be a defect's, lie 4.22, 3.70, 3.26, 0.17 eV apart in the cells. It puts the six levels on each side of the gap 0.88 eV further apart, on average, than r²SCAN does.", "Tauc's line is fitted to the cells' mean r²SCAN spectrum of independent electrons, raised by that much, where α is 30,000 to 200,000 cm⁻¹. α first reaches 10,000 cm⁻¹ at 4.50 eV and 100,000 cm⁻¹ at 5.85 eV, in the mean spectrum without one cell whose r²SCAN gap is under 1 eV and under half of the widest cell's.", "The cells' own indices are 1.963, 2.020, 1.982, and those cells' mean density is 2.918 g/cm³."]}, "run_times": ["melt and quench on the learned potential PET-MAD-S 1.6, 2 runs (101 atoms): 3,830 to 3,901 s each on 4 vCPUs (AMD EPYC).", "r²SCAN+rVV10 relaxation in VASP, 6 runs (99 to 103 atoms): 183 to 638 s each on 16 vCPUs (AMD EPYC, Intel Xeon).", "r²SCAN response to a field in VASP, 3 runs (99 to 103 atoms): 430 to 1,453 s each on 16 vCPUs (AMD EPYC, Intel Xeon).", "r²SCAN+rVV10 force constants in VASP, 3 runs (99 to 103 atoms): 530 to 548 s each on 16 vCPUs (AMD EPYC).", "r²SCAN+rVV10 elastic constants in VASP, 6 runs (99 to 103 atoms): 567 to 1,133 s each on 16 vCPUs (AMD EPYC).", "HSE06 levels in VASP, 4 runs (99 to 103 atoms): 83 to 512 s each on 16 vCPUs (AMD EPYC, Intel Xeon).", "r²SCAN optical spectrum in VASP, 4 runs (99 to 103 atoms): 350 to 686 s each on 16 vCPUs (AMD EPYC, Intel Xeon).", "melt and quench on the learned potential PET-MAD-S 1.6 (with VASP's single points, to correct its pressure), 4 runs (99 to 103 atoms): 4,778 to 8,106 s each on 4 vCPUs (AMD EPYC, Intel Xeon).", "r²SCAN response to a field in VASP, with no result: 245 s on 16 vCPUs (AMD EPYC)."]}